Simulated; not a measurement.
{"formula": "Na2LiInP2", "space_group": "Ibam", "property": "effective masses", "method": {"name": "r²SCAN without spin–orbit coupling or phonons, as the bare bands' conductivity masses, averaged over each edge's carriers at 300 K", "program": "The DFT code and BoltzTraP2 26.3.1", "known_error": "In our tests against HSE06 with spin–orbit coupling, r²SCAN's mean masses were 8% off for the electrons of 12 semiconductors and 13% off for the holes of nine, which were mostly too light."}, "notes": ["A carrier's mass is the harmonic mean over directions.", "The distance to the next band is the least at one k-point, among the states within 0.1 eV of the edge.", "Coordinates of k are in the reciprocal axes of the conventional cell.", "The remaining notes are on the crystal's structure and ground state.", "The gap in r²SCAN is typically 20 to 30% too narrow, by our tests."], "caution": "The crystal's structure or ground state is in some doubt; see the notes after the results.", "values": {"electron_mass_mₑ": 0.62, "electron_masses_by_direction_mₑ": {"along b": 0.49, "along a": 0.49, "along c": 1.3}, "electron_density_of_states_mass_mₑ": 0.68, "effective_density_of_conduction_states_at_300_K_per_cm3": 1.4e+19, "conduction_bottom_at": "zone-boundary point k = (0, 1, 0)", "distance_to_the_next_conduction_band_eV": 0.73, "hole_mass_mₑ": 0.76, "hole_masses_by_direction_mₑ": {"along a": 0.53, "along c": 0.62, "along b": 2.2}, "hole_density_of_states_mass_mₑ": 0.93, "effective_density_of_valence_states_at_300_K_per_cm3": 2.2e+19, "valence_top_at": "Γ", "distance_to_the_next_valence_band_eV": 0.07}, "structure": {"cell": {"a": 5.857, "b": 13.812, "c": 6.29}, "sites": [["Na", "8j", 0.2348, 0.1807, 0], ["Li", "4a", 0, 0, 0.25], ["In", "4b", 0.5, 0, 0.25], ["P", "8j", 0.2456, 0.3912, 0]], "relaxed_in": "r²SCAN", "starting_structure": "a calculated one, made by putting other elements into a structure from the Materials Project or the Crystallography Open Database and relaxing it with the learned potential PET-OMat"}, "ground_state": {"method": "r²SCAN", "program": "dft", "energy_above_hull_meV_per_atom": 28, "magnetic_order": "none"}, "notes_on_the_results": {"notes": ["The remaining notes are on the crystal's structure and ground state.", "The crystal lies 28 meV per atom above another structure of this formula, one built by analogy with a form of Na₂LiAlP₂, in space group Cmce."]}, "run_times": {"this_property": ["r²SCAN single point with band energies (12 atoms, 32 k-points, bands at 40 k-points): 18 s on 4 vCPUs (Intel Xeon).", "r²SCAN single point with band energies, 5 runs (12 atoms, 32 k-points): from 10 s (bands at 226 k-points) to 21 s (bands at 320 k-points) on 16 vCPUs (Intel Xeon), summing to 78 s.", "BoltzTraP2, band interpolation and Boltzmann transport (12 atoms, 5 bands, 700 irreducible k-points): 16 s on 4 vCPUs (Intel Xeon).", "Together these used 23 vCPU-minutes."]}}